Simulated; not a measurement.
{"formula": "Ag3F4", "space_group": "R-3m", "property": "magnetic ground state among collinear orders", "method": {"name": "r²SCAN+rVV10", "program": "dft", "known_error": "On oxides and halides that come out as metals without a U in our tests, it told rightly whether a magnet has a net moment or is an antiferromagnet in 25 of 44, and gave moments to 32 of 38 that have no magnetic order. Its competing phases and elements may have used any of our builds. Put on one zero, their energies agreed within 0.13 meV per atom in nine of ten, but about one magnetic run in fifty ended in another state."}, "notes": ["The moments are spins alone, and a site's is that within a sphere whose radius is about 0.4 of its atom's shortest bond.", "A label such as Ag1 counts that element's sites, in the structure's order.", "Without a U, r²SCAN+rVV10 can turn an insulating oxide or halide with moments into a metal.", "r²SCAN+rVV10 can give a metal moments that are too large, or that the real one lacks, and can choose the wrong order."], "caution": "Some of these results are doubtful; see the notes after them.", "values": {"magnetic_order": "ferromagnetic", "kind_of_order_is_decided_in_this_method": false, "net_moment_μB_per_formula_unit": 1.0, "magnetisation_T": 0.12, "site_moments_μB": {"Ag1": 0.07, "Ag2": 0.28, "F1": 0.12, "F2": 0.06}, "spin_polarisation_at_fermi_level_percent": -96, "whole_band_gap_of_the_insulating_spin_eV": 1.29, "list_of_orders": [{"order": "parallel spins", "energy_meV_per_magnetic_atom": 0}, {"order": "spins opposed in none of the Ag2–Ag2 pairs at 3.61 Å, all at 3.91 Å and none at 5.56 Å", "energy_meV_per_magnetic_atom": 1.4}, {"order": "spins opposed in none of the Ag2–Ag2 pairs at 3.61 Å, none at 3.91 Å and all at 5.56 Å", "energy_meV_per_magnetic_atom": 2.9}, {"order": "spins opposed in none of the Ag2–Ag2 pairs at 3.61 Å, all at 3.91 Å and all at 5.56 Å", "energy_meV_per_magnetic_atom": 4.5}]}, "structure": {"cell": {"a": 3.614, "c": 26.6}, "sites": [["Ag", "3a", 0, 0, 0], ["Ag", "6c", 0, 0, 0.1045], ["F", "6c", 0, 0, 0.2025], ["F", "6c", 0, 0, 0.383]], "relaxed_in": "r²SCAN+rVV10", "starting_structure": "a calculated one from the Alexandria database"}, "ground_state": {"method": "r²SCAN+rVV10", "program": "dft", "energy_above_hull_meV_per_atom": 100}, "notes_on_the_results": {"notes": ["By their coarse meshes of k-points, the list's energies can be several meV off.", "The polarisation is averaged over about 0.1 eV, and is negative since it favours the minority spin.", "The crystal lies 100 meV per atom above another structure of this formula, one built by analogy with a form of ErAg₅F₈, in space group I-42d.", "The magnetic order is undecided, since the lowest states are too close to rank with confidence. One of them has opposed spins and no net moment, and the values are for another.", "This is the lowest state found from 15 collinear starts. The list's distances and energies, per magnetic atom, are from rougher runs with fewer k-points, on the structure relaxed from parallel spins. With the two compared states relaxed and with the full k-points, the best other state lies 1.3 meV per magnetic atom higher. The list leaves out further states, from +11.5 up. The atoms that count as magnetic here are 2/3 of the Ag.", "The Ag ions lie on a symmetry axis and, by a rough count from the net moment, may have their d level partly filled. Uniform strains that split it led to no clearly lower state, but no run started from a Jahn–Teller distortion that alternates from ion to ion. So r²SCAN+rVV10 could have missed a gap that needs such a distortion, or an order of the orbitals or charges.", "It is a half-metal, with its gap in the majority spin."]}}